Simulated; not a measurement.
{"formula": "Mg5SeS4", "space_group": "I4/mmm", "property": "point defect", "of": {"defect": "N on Se's site"}, "method": {"name": "r²SCAN supercell at one k-point, searched from several starting structures in PBEsol, corrected for its size, and set against HSE06's band edges", "program": "VASP 6.6.1, with our DFT code for the band edges and the permittivity, and pydefect 0.10.1 for the correction", "known_error": "Twenty-four acceptors' levels were 0.26 eV from measured ones on average, and mostly too deep, and localised holes were up to 0.8 eV too deep; formation energies were 0.5 eV off for Schottky and Frenkel pairs, nearly all in halides, and a like calculation of neutral oxygen vacancies was 0.8 eV off."}, "notes": ["Charges from +1 to −1 were calculated, in a supercell of 90 atoms whose images lie 11.2 Å apart. There, at one mean-value k-point, away from Γ, VASP relaxed eight defect structures with PBEsol, and then, with r²SCAN, the best at each charge that the defect held. A relaxation stops, often at its first step in the second functional, once it is predicted to gain under 4 meV more in the first or 8 meV in the second, and that gain is counted. One that runs out of steps may have up to 50 meV left. The size correction (after Kumagai and Oba) uses a static permittivity of 15.5 to 15.9 by axis.", "Aligned by the mean electrostatic potential, HSE06's valence-band top lies 0.40 eV below r²SCAN's, and its conduction-band bottom 0.07 eV below r²SCAN's, whose gap is 3.19 eV with the supercell's settings. Unless it is said below, a deep level stays put while those edges move, so its depth changes by that edge's shift.", "The remaining notes are on the crystal's structure and ground state.", "The gap in r²SCAN is typically 20 to 30% too narrow, by our tests."], "caution": "Some of these results are doubtful; see the notes after them.", "values": {"host_band_gap_eV": 3.51, "stable_charges": [0, -1], "further_charges_may_be_stable": true, "transition_levels": [{"charges": "0/-1", "above_valence_band_eV": 0.66, "below_conduction_band_eV": 2.85, "kind": "hole localised at the defect"}], "formation_energy_with_fermi_level_at_valence_band_top_eV": {"0": 1.99, "-1": 2.65}, "formation_energy_with_fermi_level_in_mid_gap_eV": 0.9, "growth_for_these_energies": {"favours_the_defect": "most", "chemical_potentials_from_elements_at_0_K_eV": {"N": -1.03, "Se": -2.1}, "in_equilibrium_with": ["the phases into which the crystal would decompose, in its place", "N₂ gas at 1000 K and 1 bar", "solid MgSe from the Materials Project", "solid Mg₃N₂ from the Materials Project"]}, "unpaired_electrons": {"0": 1, "-1": 0}, "capture_of_a_carrier": {"charge_before": 0, "captures": "electron", "zero_phonon_line_eV": 2.85, "relaxation_energy_eV": 0.53, "mean_phonon_energy_meV": 38, "huang_rhys_factor": 13.8, "classical_barrier_to_nonradiative_capture_eV": 2.56, "emission_peak_if_radiative_eV": 2.33, "emission_width_at_300_K_eV": 0.42}}, "structure": {"cell": {"a": 3.722, "c": 26.274}, "sites": [["Mg", "2a", 0, 0, 0], ["Mg", "4e", 0, 0, 0.2003], ["Mg", "4e", 0, 0, 0.3964], ["Se", "2b", 0, 0, 0.5], ["S", "4e", 0, 0, 0.1018], ["S", "4e", 0, 0, 0.2989]], "relaxed_in": "r²SCAN", "starting_structure": "a calculated one from the Alexandria database"}, "ground_state": {"method": "r²SCAN", "program": "our DFT code", "energy_above_hull_meV_per_atom": 13, "magnetic_order": "none"}, "notes_on_the_results": {"notes": ["At the level (0/−1) the hole is localised on and around one Se (one with 6 Mg neighbours). Its energy is taken from the orbital that it empties, in the distorted cell with that orbital filled, since r²SCAN would spread it out, and moves with the valence-band top from r²SCAN to HSE06. It isn't known whether the defect can turn positive, since no starting structure put a second hole into the first one's distortion.", "At a charge of −1, it has 6 Mg at 2.21 to 2.29 Å, where Se had 6 Mg at 2.63 to 2.72 Å. At a charge of 0 the defect has the localised hole. 40% of its orbital is on one Se, with 40% in all on two more Se nearby. The first Se's 6 bonds to Mg, of 2.61 to 3.02 Å, lengthen by between 0.03 and 0.16 Å.", "These energies put the crystal 13 meV per atom above its competing phases of other formulas, which is within the functional's error, so it is taken as level with them, which narrows the chemical potentials' range or fixes them.", "At a charge of 0 the defect can capture an electron from the conduction-band bottom, which frees 2.85 eV. The atoms then move, by 1.9 amu^½ Å in mass-weighted distance, and give 0.53 eV to phonons, so the emission peaks at 2.33 eV. Of that relaxation, 0.22 eV is the correction for the cell's size, mostly for the ions' polarisation beyond it. The motion and its forces are only those within the cell. By the forces that set off that motion, the phonons' mean energy is 38 meV, and so the Huang–Rhys factor is 14. That makes the band 0.34 eV wide at half its height in the cold, and 0.42 eV at 300 K. The two states' parabolas cross 2.6 eV up, which is the classical barrier to capture without light. Any error in HSE06's gap passes into these energies. Stiff modes rule the phonons' mean energy, so the Huang–Rhys factor is a lower bound. In our tests in GaN, this method's emission peaks were 0.15 to 0.9 eV too low.", "N₂ is taken as no richer than at 1000 K and 1 bar, and all else is at 0 K. With the Fermi level less than 0.86 eV below the conduction-band bottom its energy is below zero, so it would form until it had pushed the Fermi level back.", "Only the nearest neighbours are listed, so longer bonds may be left out. HSE06 often makes so wide a gap too narrow, by a few tenths of an eV or, in the widest, by over 2 eV, so levels may lie further from one edge or both than is given, and one just inside the true gap may be missed. The edges' error also passes into the formation energies of charged states, and of those with a shallow or localised carrier."]}, "run_times": {"this_property": ["Our DFT code, r²SCAN single point (10 atoms, 49 k-points): 6 s on 4 vCPUs (AMD EPYC).", "Our DFT code, HSE06 single point with band energies (10 atoms, 25 k-points, bands at 4 k-points): 22 s on 16 vCPUs (AMD EPYC).", "Our DFT code, r²SCAN single point with band energies (10 atoms, 144 k-points, bands at 4 k-points): 6 s on 4 vCPUs (AMD EPYC).", "Our DFT code, r²SCAN DFPT Γ-point phonons, permittivity and Born charges with their ground state (10 atoms, 49 k-points, further k-points of its own for the field's response): 23 s on 16 vCPUs (Intel Xeon).", "pydefect, finite-size charge corrections, 16 runs: 2 to 6 s each on 4 vCPUs (AMD EPYC), summing to 49 s.", "Its runs, timed or not, include those on the perfect crystal, and any on an element, but not those behind its hull of competing phases."]}}